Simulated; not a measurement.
{"series": "Capture at the levels of Ge_Si–Sn_Si in α-quartz SiO₂", "what_changes": "the charge", "about": "These values are gathered from the members' own records, and the series may have further members that aren't given here. A pair of members is compared in the methods that have both. The methods disagree on it if two put it in opposite orders, each by more than any stated margin, and it's otherwise too close to tell if one is within that margin. Signs are counted likewise. A percentage is null where the mean size is within the margin. Agreement between methods doesn't show that they're right.", "quantities": [{"quantity": "the level above the valence band, in eV", "methods_and_checks": ["DFT, in supercells of 120 to 224 sites, with the screened hybrid HSE06, r²SCAN with 1/ε∞ of exact exchange (DD-r²SCAN), the middle-range hybrid HISS and plain r²SCAN. Each has its own band edges and its own curves, along the line between the two charges' minima. A small v is a vacancy. HSE06's levels passed their lab check, missing 55 measured ones, mostly in Si, Ge and GaN, by 0.13 eV on average (10% of the gap), while HISS's and r²SCAN's failed it. HSE06's differences within a host missed by 0.14 eV, nearly their own mean size, its only three in oxides were about 0.4 eV too shallow, and no gate oxide or silicon nitride was checked."], "members": [{"member": "(0/-1)", "note": "Its own record has further notes. The search for starts, in HSE06 or r²SCAN, met a state well under its own lowest Ge_Si–Sn_Si(-1), at this charge or another, in which the host had rearranged further or another defect had formed. That state wasn't taken as a start.", "HSE06": 6.08, "DD-r²SCAN": 7.94, "HISS": 7.01, "r²SCAN": 5.06}, {"member": "(-1/-2)", "note": "Its own record has further notes. The search for starts, in HSE06 or r²SCAN, met a state well under its own lowest Ge_Si–Sn_Si(-1), at this charge or another, in which the host had rearranged further or another defect had formed. That state wasn't taken as a start. The search for starts, in HSE06 or r²SCAN, met a state well under its own lowest Ge_Si–Sn_Si(-2), at this charge or another, in which the host had rearranged further or another defect had formed. That state wasn't taken as a start.", "HSE06": 6.46, "DD-r²SCAN": 8.37, "HISS": 7.28, "r²SCAN": 5.52}], "agreement": {"margin": 0.03, "all methods": {"on_each_member's_sign": {"agree": 2, "disagree": 0}, "on_each_pair's_order": {"agree": 1, "disagree": 0}}, "DD-r²SCAN against HSE06": {"on_each_member's_sign": {"agree": 2, "disagree": 0}, "on_each_pair's_order": {"agree": 1, "disagree": 0}, "mean_difference": 1.88, "mean_absolute_difference_as_percent_of_the_mean_size": 30.1, "mean_absolute_difference_in_changes_between_members_as_percent_of_their_mean_size": 13.2}, "HISS against HSE06": {"on_each_member's_sign": {"agree": 2, "disagree": 0}, "on_each_pair's_order": {"agree": 1, "disagree": 0}, "mean_difference": 0.875, "mean_absolute_difference_as_percent_of_the_mean_size": 14.0, "mean_absolute_difference_in_changes_between_members_as_percent_of_their_mean_size": 28.9}, "r²SCAN against HSE06": {"on_each_member's_sign": {"agree": 2, "disagree": 0}, "on_each_pair's_order": {"agree": 1, "disagree": 0}, "mean_difference": -0.98, "mean_absolute_difference_as_percent_of_the_mean_size": 15.6, "mean_absolute_difference_in_changes_between_members_as_percent_of_their_mean_size": 21.1}}}, {"quantity": "the mean of the two charges' relaxation energies, in eV", "methods_and_checks": ["DFT, in supercells of 120 to 224 sites, with the screened hybrid HSE06, r²SCAN with 1/ε∞ of exact exchange (DD-r²SCAN), the middle-range hybrid HISS and plain r²SCAN. Each has its own band edges and its own curves, along the line between the two charges' minima. A small v is a vacancy. These missed their lab check: 20 in HSE06, mostly in GaN, were too large by 0.17 eV on average (53% of their mean), as an offset and not a factor, though changes within a host were good to 28%."], "members": [{"member": "(0/-1)", "note": "Its own record has further notes.", "HSE06": 1.77, "DD-r²SCAN": 2.06, "HISS": 1.99, "r²SCAN": 1.68}, {"member": "(-1/-2)", "note": "Its own record has further notes.", "HSE06": 1.48, "DD-r²SCAN": 1.59, "HISS": 1.61, "r²SCAN": 1.4}], "agreement": {"margin": 0.03, "all methods": {"on_each_member's_sign": {"agree": 2, "disagree": 0}, "on_each_pair's_order": {"agree": 1, "disagree": 0}}, "DD-r²SCAN against HSE06": {"on_each_member's_sign": {"agree": 2, "disagree": 0}, "on_each_pair's_order": {"agree": 1, "disagree": 0}, "mean_difference": 0.2, "mean_absolute_difference_as_percent_of_the_mean_size": 12.3, "mean_absolute_difference_in_changes_between_members_as_percent_of_their_mean_size": 62.1}, "HISS against HSE06": {"on_each_member's_sign": {"agree": 2, "disagree": 0}, "on_each_pair's_order": {"agree": 1, "disagree": 0}, "mean_difference": 0.175, "mean_absolute_difference_as_percent_of_the_mean_size": 10.8, "mean_absolute_difference_in_changes_between_members_as_percent_of_their_mean_size": 31.0}, "r²SCAN against HSE06": {"on_each_member's_sign": {"agree": 2, "disagree": 0}, "on_each_pair's_order": {"agree": 1, "disagree": 0}, "mean_difference": -0.085, "mean_absolute_difference_as_percent_of_the_mean_size": 5.2, "mean_absolute_difference_in_changes_between_members_as_percent_of_their_mean_size": 3.4}}}, {"quantity": "the classical barrier to capturing an electron, in eV, where the level is in the gap and the curves give one under 2.5", "methods_and_checks": ["DFT, in supercells of 120 to 224 sites, with the screened hybrid HSE06, r²SCAN with 1/ε∞ of exact exchange (DD-r²SCAN), the middle-range hybrid HISS and plain r²SCAN. Each has its own band edges and its own curves, along the line between the two charges' minima. A small v is a vacancy. These missed their lab check: half of 16 in HSE06 were 0.12 to 2.3 eV where the measured activation energy is under 0.09, so a high one doesn't show that the real capture is slow."], "members": [{"member": "(0/-1)", "note": "Its own record has further notes.", "HSE06": 0.03, "HISS": 0.03, "r²SCAN": 0.01}, {"member": "(-1/-2)", "note": "Its own record has further notes.", "HSE06": 0.0, "DD-r²SCAN": 0.07, "HISS": 0.0, "r²SCAN": 0.02}], "agreement": {"margin": 0.03, "all methods": {"on_each_member's_sign": {"agree": 0, "disagree": 0, "too_close_to_tell": 2}, "on_each_pair's_order": {"agree": 0, "disagree": 0, "too_close_to_tell": 1}}, "HISS against HSE06": {"on_each_member's_sign": {"agree": 0, "disagree": 0, "too_close_to_tell": 2}, "on_each_pair's_order": {"agree": 0, "disagree": 0, "too_close_to_tell": 1}, "mean_difference": 0.0, "mean_absolute_difference_as_percent_of_the_mean_size": null, "mean_absolute_difference_in_changes_between_members_as_percent_of_their_mean_size": null}, "r²SCAN against HSE06": {"on_each_member's_sign": {"agree": 0, "disagree": 0, "too_close_to_tell": 2}, "on_each_pair's_order": {"agree": 0, "disagree": 0, "too_close_to_tell": 1}, "mean_difference": 0.0, "mean_absolute_difference_as_percent_of_the_mean_size": null, "mean_absolute_difference_in_changes_between_members_as_percent_of_their_mean_size": null}}}]}